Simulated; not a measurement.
{"formula": "NiRuRh2", "space_group": "Pmmm", "property": "Bader charges", "method": {"name": "r²SCAN, with Bader's analysis of the density", "program": "our DFT code", "known_error": "In our tests on over 100 crystals, our DFT code's and VASP's mean charges of an element differed by 0.01 e in the median, and by about 0.3 e at most, in perchlorates, where our DFT code's match a calculation with all the electrons."}, "notes": ["A Bader charge is not an oxidation state: in a salt it's usually smaller, and in an alloy it also counts how the atoms share the space.", "Our own script averages the atoms' charges, and gives any maximum of the density on a bond between two like atoms of a non-metal or metalloid to those atoms.", "Electrons between the atoms, as in an electride, count as an atom's unless the density has a maximum there.", "The remaining notes are on the crystal's structure and ground state.", "r²SCAN can give a metal moments that are too large, or that the real one lacks, and can choose the wrong order."], "structure": {"cell": {"a": 2.663, "b": 3.703, "c": 5.248}, "sites": [["Ni", "1a", 0, 0, 0], ["Ru", "1c", 0, 0, 0.5], ["Rh", "2t", 0.5, 0.5, 0.2462]], "relaxed_in": "r²SCAN", "starting_structure": "a calculated one from the Alexandria database"}, "values": {"mean_charges_e": {"Ni": 0.16, "Ru": 0.16, "Rh": -0.16}, "mean_basin_volumes_Å3": {"Ni": 10.5, "Ru": 13.4, "Rh": 13.9}}, "ground_state": {"method": "r²SCAN", "program": "our DFT code", "energy_above_hull_meV_per_atom": 48, "magnetic_order": "antiferromagnetic"}, "run_times": {"this_property": ["Our DFT code, r²SCAN single point with Bader charges (8 atoms, 2,090 k-points, spin-polarised): 59 s on 16 vCPUs (AMD EPYC)."]}}